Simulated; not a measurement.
{"formula": "RbNpTiO5", "space_group": "C2/c", "property": "effective masses", "method": {"name": "r²SCAN without spin–orbit coupling or phonons, as the bare bands' conductivity masses, averaged over each edge's carriers at 300 K", "program": "The DFT code and BoltzTraP2 26.3.1"}, "notes": ["A carrier's mass is the harmonic mean over directions.", "The distance to the next band is the least at one k-point, among the states within 0.1 eV of the edge.", "A density-of-states mass is that of one band with both spins which would hold as many carriers.", "The moments are held in their order, which a real crystal may have lost at 300 K. Another order, even of nearly the same energy, can halve or double a heavy mass.", "In reality an actinide's 5f bands are much changed by spin–orbit coupling and by correlation, which are left out, so the figures for any edge that is made of them are only a rough guide.", "Coordinates of k are in the reciprocal axes of the conventional cell.", "The remaining notes are on the crystal's structure and ground state.", "A partly filled 5f shell has several states in r²SCAN, and a calculation can end in one that is up to 0.1 eV per atom above the lowest, with another gap and another ranking of the magnetic orders.", "The ground state's moments on neptunium are the spins alone, without the orbital moments that spin–orbit coupling brings. The real moments on neptunium, and their order, may be quite different, or they may vanish.", "r²SCAN puts the filled 5f levels of neptunium too high and the empty ones too low, so the real gap may be much wider than r²SCAN's, as it was by 1.5 to 2 eV in our tests of three dioxides.", "With spin–orbit coupling a gap in r²SCAN is usually too narrow, so it needn't be nearer the real one than the gap without.", "r²SCAN can choose the wrong magnetic order, or give one to a crystal that really has none."], "caution": "Some of these results are doubtful; see the notes after them.", "structure": {"cell": {"a": 7.58, "b": 9.911, "c": 7.984, "beta": 115.6}, "sites": [["Rb", "4e", 0, 0.3359, 0.25], ["Np", "4a", 0, 0, 0], ["Ti", "4e", 0, 0.6935, 0.25], ["O", "4e", 0, 0.0586, 0.25], ["O", "8f", 0.0843, 0.1967, 0.6091], ["O", "8f", 0.1952, 0.4163, 0.8946]], "relaxed_in": "r²SCAN", "starting_structure": "a calculated one from the Alexandria database"}, "values": {"electron_mass_mₑ": 3.9, "electron_masses_by_direction_mₑ": {"at 4° from c": 1.5, "along b": 18, "at 4° from the normal to the bc plane": 27}, "electron_density_of_states_mass_mₑ": 3.7, "effective_density_of_conduction_states_at_300_K_per_cm3": 1.8e+20, "conduction_bottom_at": "Γ", "distance_to_the_next_conduction_band_of_its_spin_eV": 0.11, "distance_to_the_conduction_bottom_of_the_other_spin_eV": 0.65, "hole_mass_mₑ": 5.8, "hole_masses_by_direction_mₑ": {"at 12° from the normal to the bc plane": 3.1, "along b": 8.6, "at 12° from c": 12}, "hole_density_of_states_mass_mₑ": 4.9, "effective_density_of_valence_states_at_300_K_per_cm3": 2.7e+20, "valence_top_at": "near k = (0.17, 0, −0.27)", "distance_to_the_next_valence_band_of_its_spin_eV": 0.02, "distance_to_the_valence_top_of_the_other_spin_eV": 1.69}, "ground_state": {"method": "r²SCAN", "program": "dft", "energy_above_hull_meV_per_atom": 77, "magnetic_order": "ferromagnetic", "kind_of_order_is_decided_in_this_method": false}, "notes_on_the_results": {"notes": ["The valence band comes within 0.02 eV of its top at Γ too.", "The gap of these bands, 0.83 eV, is well under HSE06's, 2.73, so their edges may be other states than the real ones, or have other shapes.", "The remaining notes are on the crystal's structure and ground state.", "The magnetic order is undecided, since the lowest states are too close to rank with confidence.", "The gap depends on the order: in r²SCAN and on the same k-points, another state, with opposed spins and no net moment, has a gap that is 0.11 eV wider."], "on_the_method": {"known_error": "We have no test on magnets or on bands as narrow as its electrons' and holes', whose masses depend strongly on the functional, and whose real carriers often hop as small polarons."}}, "run_times": {"this_property": ["r²SCAN single point with band energies, 6 runs (16 atoms, 192 k-points, spin-polarised): from 64 s (bands at 105 k-points) to 2.4 min (bands at 281 k-points) on 16 vCPUs (Intel Xeon), summing to 11 min.", "BoltzTraP2, band interpolation and Boltzmann transport (16 atoms, 6 bands, 426 irreducible k-points): 6 s on 4 vCPUs (Intel Xeon).", "Together these used 2.8 vCPU-hours."]}}